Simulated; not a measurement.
{"property": "capture of carriers at a defect's level", "host": "α-quartz SiO₂", "formula": "SiO2", "space_group": "P3_221", "defect": "C on a site of Si next to a vacancy of Si", "symbol": "C_Si–v_Si", "level": "(-1/-2)", "series": ["Capture at the levels of C_Si–v_Si in α-quartz SiO₂", "Capture at the (-1/-2) level of C_Si in α-quartz SiO₂, alone and with a neighbouring defect", "Capture at the (-1/-2) level of v_Si in α-quartz SiO₂, alone and with a neighbouring defect"], "method": "Every value is calculated by DFT, and not measured, in our plane-wave PAW DFT code. Each is under its method's name: the screened hybrid HSE06; DD-r²SCAN, which is r²SCAN with a share of 1/ε∞ = 0.417 of unscreened exact exchange; the middle-range hybrid HISS; or plain r²SCAN, whose gap is too narrow. The cell has 144 sites, on r²SCAN's lattice, with one mean-value k-point and smooth cutoffs centred on 510 eV (HSE06 and HISS) and 540 eV (DD-r²SCAN and r²SCAN). Each charge's start came from a search of many sites, shapes and spins in r²SCAN and HSE06, on an earlier build. HSE06 relaxed those starts. To find two states that a downhill path joins, one charge's structure is then given the other charge and relaxed. Each method relaxed both states at those spins, and followed each along the line through the minima, with closed shells kept unpolarised. Lower electronic states were searched for at both minima's structures, and not at the other points. The points take a looser SCF tolerance than the default, which moved a test's energy by under 0.2 meV. Where the carrier leaves its orbital on the defect, the difference of the two curves is extended as a straight line. Levels have Kumagai and Oba's correction (Phys. Rev. B 89, 195205), and count from that method's own band edges. The ions beyond the cell are added, as a second vibration that a point charge displaces, to the relaxation energies, Huang–Rhys factors, light, barriers and cross-sections. Cross-sections follow Alkauskas, Yan and Van de Walle (Phys. Rev. B 90, 075202), on each method's anharmonic curves. All take HSE06's electron–phonon coupling with the bands within 26 meV of the edge, uncorrected for the cell's charge, and a point charge's Sommerfeld factor at HSE06's harmonic mean mass. That analysis is by our own code. There is no spin–orbit coupling, dispersion term, vibrational entropy or narrowing of the gap by vibrations.", "lab_check": {"result": "This kind missed most of the marks that were set before it was compared with measurements. Only its levels passed. The figures are HSE06's, mostly for Si, Ge and GaN, and no gate oxide or silicon nitride was checked.", "levels": "Passed in HSE06 and DD-r²SCAN, and missed in the other two. 55 of 57 were found, and missed by 0.13 eV on average (10% of the gap), and by up to 0.67. DD-r²SCAN's missed by 0.13, HISS's by 0.18 and r²SCAN's by 0.28. Differences within a host missed by 0.14 eV, which is 90% of their mean size, though those over 0.2 eV had the right sign in 93% of pairs. The only three in oxides (Ga₂O₃ and ZnO) were all about 0.4 eV too shallow (34 to 71% of their depth). HSE06's gaps of GaN and AlN are 8% too narrow, and the other hybrids' 5 to 16% too wide. Oxides' gaps may be further off.", "relaxation_energies": "Missed. 20 were too large by 0.17 eV on average (53% of the measured mean), as an offset and not a factor, and the other hybrids' were larger still. In GaN about 0.07 eV of that comes from how the measured ones are defined. Changes within a host were good to 28%, and those over 0.1 eV had the right sign in 96% of pairs. Ten phonon energies were 37% too low, largely as they leave out the ions beyond the cell.", "light": "Missed. All 16 energies were too low, by 0.45 eV on average (17%; DD-r²SCAN's missed by 12% and HISS's by 11%) and by up to 1.3 in ZnO, though changes over 0.2 eV within a host all had the right sign. Ten widths in GaN were within 11% on average, but their order was unreliable.", "cross_sections": "Missed badly. 30 of 44 got a value. The 16 that release under three times their relaxation energy were off by a median factor of 10, and by up to 10⁵. The other 14 were off by a median factor of about 6,000, and by up to 10¹⁰ or more, nearly all too low, as were all 7 at attractive centres.", "barriers": "Missed. The cross-sections' own had a value for only 11, which missed by 0.02 eV on average, or as much as their size. Of the 16 classical barriers on the curves, 8 were under 0.1 eV, and the rest were 0.12 to 2.3 eV. So a high barrier or a small cross-section here doesn't show that the real capture is slow."}, "known_error": "A random sample, of 69 levels of 25 defects, was repeated in HSE06 in a cell about twice as large, at one k-point. In gaps over 2 eV the levels moved by 0.3% of the gap on average, the relaxation energies by 1.5% of their mean and the barriers by 5% of theirs. In narrower gaps those were 1.3%, 7% and 27%, the last mostly in a few cases. Cross-sections typically moved under twofold, but at worst by over 10⁵ (in Ge). By the later, fuller set of those repeats, about one in nine distances between the minima, and one in seven Huang–Rhys factors, moved by 10% or more. Searching 26 crossings in all coordinates changed their barriers by about 20% of their mean, and lowered 5 by over 0.1 eV. In a small cell, VASP's HSE06 repeated 172 sums of the two relaxation energies to 0.3% of their mean in the wider gaps, and to 0.5% in the narrower. In one more it ended in another electronic state, and was 55% higher. A barrier that rests on an extended curve is rough. Searching 61 defects again, with three times the random moves, found a lower state at 7 of their 183 stable charges (4%).", "definitions": "Q is the mass-weighted distance along the straight line from the higher charge's minimum (x = 0) to the lower's (x = 1). A charge's relaxation energy is its energy at the other's structure above its own minimum. Its phonon energy is from the cell's curvature along Q about that minimum, and its Huang–Rhys factor counts the phonons in its relaxation. A barrier on the curves is the least classical energy at which the two states meet, with the carrier at its band's edge. Tunnelling or a crossing off the line can make a real activation energy far lower, and a repulsive centre's field adds to it. Marcus's is (released − λ)²/4λ, for the mean relaxation energy λ, where the two are within twofold. A capture is inverted if it releases more than the final charge's relaxation energy. Light's energies are vertical ones, between the level and that band's edge. They're given where they lie in the gap and both charges keep the carrier on the defect, and don't show that it glows. A width is at half height, for a Gaussian. It takes one vibration along the line for all those in the cell, and so is narrower than they would give wherever soft and stiff ones both take part. A cross-section is for direct capture by many phonons alone, into one final structure, and is the coefficient over √(3kT/m), with the density-of-states mass. It leaves out capture through excited or hydrogen-like states, other vibrations, Auger capture and light, so a real one can be far larger. The carrier is taken to be in its band, though many oxides trap holes by themselves. A host's atom between the sites, with an empty site beside it, has sometimes just swung aside by about 1 Å, with its bonds whole. A small v is a vacancy.", "notes_with_values_in_HSE06_unless_they_name_another_method": ["Some of these results are doubtful; see the notes after them."], "band_gap_eV": {"HSE06": 7.82, "DD-r²SCAN": 10.58, "HISS": 8.97, "r²SCAN": 6.61}, "level_above_valence_band_eV": {"HSE06": 4.02, "DD-r²SCAN": 6.01, "HISS": 4.8, "r²SCAN": 3.09}, "distance_between_the_minima_u½Å": {"HSE06": 2.25, "DD-r²SCAN": 2.29, "HISS": 2.22, "r²SCAN": 2.37}, "longest_move_of_an_atom_Å": {"HSE06": 0.21, "DD-r²SCAN": 0.21, "HISS": 0.21, "r²SCAN": 0.21}, "part_of_each_relaxation_energy_from_ions_beyond_the_cell_eV": 0.33, "states": [{"charge": -1, "net_spin_μB": 1, "structure_in_HSE06": "One O lies between the sites, with 2 Si at 1.61 to 1.62 Å. One Si lies between the sites, with 4 O at 1.60 to 1.63 Å. One O lies between the sites, with 2 Si at 1.60 to 1.63 Å. One O lies between the sites, with 1 O at 1.44 Å and 1 Si at 1.67 Å. One C lies 0.77 Å from a 4-fold site of Si, with 3 O at 1.19 to 1.34 Å. One O lies between the sites, with 2 Si at 1.62 Å. A 4-fold site of Si is empty, 1.69 Å from the Si and 2.45 Å from the O. A 2-fold site of O is empty, 1.70 Å from the O, 6.33 Å from the Si and 6.39 Å from the O. A 2-fold site of O is empty, 1.08 Å from the O. A 4-fold site of Si is empty, 5.66 Å from the O, 2.77 Å from the Si and 2.46 Å from the O. A 2-fold site of O is empty, 4.11 Å from the O, 4.17 Å from the Si and 3.89 Å from the O.", "relaxation_energy_eV": {"HSE06": 1.31, "DD-r²SCAN": 1.4, "HISS": 1.39, "r²SCAN": 1.05}, "phonon_energy_meV": {"HSE06": 39, "DD-r²SCAN": 40, "HISS": 41, "r²SCAN": 36}, "Huang_Rhys_factor": {"HSE06": 28.0, "DD-r²SCAN": 29.0, "HISS": 29.0, "r²SCAN": 23.0}}, {"charge": -2, "net_spin_μB": 0, "structure_in_HSE06": "One O lies between the sites, with 2 Si at 1.61 to 1.62 Å. One Si lies between the sites, with 4 O at 1.60 to 1.63 Å. One O lies between the sites, with 2 Si at 1.60 to 1.63 Å. One O lies between the sites, with 1 O at 1.44 Å and 1 Si at 1.68 Å. One C lies 0.76 Å from a 4-fold site of Si, with 3 O at 1.19 to 1.35 Å. One O lies between the sites, with 2 Si at 1.62 Å. A 4-fold site of Si is empty, 1.67 Å from the Si and 2.44 Å from the O. A 2-fold site of O is empty, 1.70 Å from the Si and 1.12 Å from the O. A 2-fold site of O is empty, 1.73 Å from the O, 6.35 Å from the Si and 6.39 Å from the O. A 2-fold site of O is empty, 1.06 Å from the O. A 4-fold site of Si is empty, 5.69 Å from the O, 2.79 Å from the Si and 2.47 Å from the O. A 2-fold site of O is empty, 4.14 Å from the O, 4.19 Å from the Si and 3.90 Å from the O.", "relaxation_energy_eV": {"HSE06": 1.39, "DD-r²SCAN": 1.46, "HISS": 1.44, "r²SCAN": 1.34}, "phonon_energy_meV": {"HSE06": 43, "DD-r²SCAN": 44, "HISS": 45, "r²SCAN": 40}, "Huang_Rhys_factor": {"HSE06": 27.0, "DD-r²SCAN": 28.0, "HISS": 27.0, "r²SCAN": 28.0}}], "electron_capture": {"reaction": "C_Si–v_Si(-1) + e⁻ → C_Si–v_Si(-2)", "centre": "repulsive", "energy_released_eV": {"HSE06": 3.8, "DD-r²SCAN": 4.57, "HISS": 4.17, "r²SCAN": 3.52}, "Marcus's_barrier_eV": {"HSE06": 1.11, "DD-r²SCAN": 1.73, "HISS": 1.34, "r²SCAN": 1.13}, "emitted_light_eV": {"HSE06": 2.41, "DD-r²SCAN": 3.12, "HISS": 2.73, "r²SCAN": 2.18}, "its_width_at_0_K_eV": {"HSE06": 0.68, "DD-r²SCAN": 0.7, "HISS": 0.7, "r²SCAN": 0.67}, "absorbed_light_that_frees_the_carrier_eV": {"HSE06": 5.12, "DD-r²SCAN": 5.98, "HISS": 5.56, "r²SCAN": 4.56}, "doubts_on_the_cross_section": "A point charge overstates the repulsion of so heavy or weakly screened a carrier.", "direct_multiphonon_cross_section_at_300_K_cm²": {"HSE06": "under 1e-24", "DD-r²SCAN": "under 1e-24", "HISS": "under 1e-24", "r²SCAN": "under 1e-24"}, "in_HSE06": {"coupling_eV_per_u½Å": 0.015, "coupling_taken_at": "C_Si–v_Si(-2)", "Sommerfeld_factor_at_300_K": 3.5e-05}}, "hole_capture": {"reaction": "C_Si–v_Si(-2) + h⁺ → C_Si–v_Si(-1)", "centre": "attractive", "energy_released_eV": {"HSE06": 4.02, "DD-r²SCAN": 6.01, "HISS": 4.8, "r²SCAN": 3.09}, "barrier_rests_on_an_extended_curve_in": "HSE06, DD-r²SCAN, HISS and r²SCAN", "barrier_on_the_curves_eV": {"DD-r²SCAN": "over 2.5"}, "Marcus's_barrier_eV": {"HSE06": 1.31, "DD-r²SCAN": "over 2.5", "HISS": 2.02, "r²SCAN": 0.76}, "emitted_light_eV": {"HSE06": 2.71, "DD-r²SCAN": 4.6, "HISS": 3.41, "r²SCAN": 2.04}, "its_width_at_0_K_eV": {"HSE06": 0.66, "DD-r²SCAN": 0.68, "HISS": 0.69, "r²SCAN": 0.55}, "absorbed_light_that_frees_the_carrier_eV": {"HSE06": 5.41, "DD-r²SCAN": 7.46, "HISS": 6.25, "r²SCAN": 4.43}, "no_cross_section": "No usable electron–phonon coupling was obtained."}, "agreement_between_methods": {"the_level_lies": {"in the gap's upper half": "HSE06, DD-r²SCAN and HISS", "in the gap's lower half": "r²SCAN"}, "the_lower_barrier_on_the_curves_is": {"the electron's": "HSE06, DD-r²SCAN, HISS and r²SCAN"}, "the_electron's_capture_is": {"inverted": "HSE06, DD-r²SCAN, HISS and r²SCAN"}, "the_hole's_capture_is": {"inverted": "HSE06, DD-r²SCAN, HISS and r²SCAN"}, "range_of_λ_among_the_hybrids_as_percent_of_its_mean": 5}, "atoms_in_HSE06": {"orbital_that_takes_the_carrier": "By Löwdin's projections at x = 0.5 and one k-point, which can make like atoms differ, it has 86% on O13 (mostly p), and 12% on the half of the atoms that is furthest from the defect.", "bonds_and_near_distances_that_change_most_Å_from_-1_to_-2": ["O13–Si5 1.650 → 1.529", "O15–Si5 1.605 → 1.671", "O14–Si5 1.611 → 1.672", "O16–Si5 1.604 → 1.658", "Si7–O16 1.611 → 1.579", "Si6–O14 1.617 → 1.588", "O11–O6 3.201 → 3.177", "O9–O12 3.067 → 3.089", "O10–O6 3.510 → 3.531"], "columns": "atom | place at x = 0, in Å from the defect's middle | move to x = 1, in Å | moments at x = 0 and 1, in μB | Bader charges likewise", "about_those_places": "The cell is periodic, and some of these atoms lie nearer to each other, or to the defect's middle, by their images in the next cell than by these places."}, "curves_in_HSE06": {"columns": "x | Q in u½Å | the cell's energy in eV above its own minimum, of C_Si–v_Si(-1) | of C_Si–v_Si(-2). Brackets mark a point that the curve leaves out, as one charge's electrons are changing their state there or before it, and a dash one that wasn't obtained.", "points": ["-1.76 | -3.95 | 2.592 | 6.833", "-1.27 | -2.85 | 1.389 | 4.854", "-0.81 | -1.83 | 0.589 | 3.240", "-0.38 | -0.86 | 0.133 | 1.956", "0.00 | 0.00 | 0.000 | 1.060", "0.25 | 0.56 | 0.059 | 0.609", "0.50 | 1.13 | 0.242 | 0.276", "0.75 | 1.69 | 0.550 | 0.070", "1.00 | 2.25 | 0.982 | 0.000", "1.36 | 3.05 | (1.743) | 0.145", "1.72 | 3.87 | – | 0.603", "2.09 | 4.72 | – | 1.398", "2.49 | 5.62 | – | 2.591"]}, "host_crystal": {"primitive_cell_Å": ["4.9192 0.0000 0.0000", "-2.4596 4.2602 0.0000", "0.0000 0.0000 5.4160"], "supercell_matrix": [[-2, 1, 0], [-2, -3, 0], [2, 1, 2]], "nearest_image_Å": 13, "means_over_directions_in_r²SCAN": {"optical_permittivity": 2.4, "static_permittivity": 4.5, "mean_longitudinal_optical_phonon_meV": 124}, "masses_of_one_band_and_valley_in_HSE06": {"electron": {"density_of_states": 0.49, "harmonic_mean": 0.49}, "hole": {"density_of_states": 4.2, "harmonic_mean": 3.0}}}, "notes_on_the_results": {"notes_with_values_in_HSE06_unless_they_name_another_method": ["When the lowest C_Si–v_Si(-1) was given an electron, it relaxed to a state 0.55 eV above the lowest C_Si–v_Si(-2).", "In HSE06, DD-r²SCAN, HISS and r²SCAN the charge correction of C_Si–v_Si(-2) is large or fits poorly, so the level is less sure.", "A level that involves a strongly relaxed state can depend on the cell. "]}, "run_times": ["HSE06 relaxation and search for lower electronic states in our DFT code, 4 runs (143 atoms): 17 to 43 s each on one H100.", "HSE06 in our DFT code: both charges' relaxations, the points of both curves, and the searches for lower electronic states (143 atoms): 178 s on one H100.", "HSE06 relaxation of the perfect supercell, and band edges in the primitive cell, in our DFT code (144 atoms): 15 s on one H200.", "HSE06 electron–phonon couplings with the band edges in our DFT code (143 atoms): 125 s on one H100.", "DD-r²SCAN in our DFT code: both charges' relaxations, the points of both curves, and the searches for lower electronic states (143 atoms): 276 s on one H100.", "DD-r²SCAN relaxation of the perfect supercell, and band edges in the primitive cell, in our DFT code (144 atoms): 14 s on one H200.", "HISS in our DFT code: both charges' relaxations, the points of both curves, and the searches for lower electronic states (143 atoms): 234 s on one H100.", "HISS relaxation of the perfect supercell, and band edges in the primitive cell, in our DFT code (144 atoms): 24 s on one H200.", "r²SCAN in our DFT code: both charges' relaxations, the points of both curves, and the searches for lower electronic states (143 atoms): 911 s on 32 vCPUs (AMD EPYC 9755).", "r²SCAN relaxation of the perfect supercell, and band edges in the primitive cell, in our DFT code (144 atoms): 10 s on 32 vCPUs (AMD EPYC)."]}